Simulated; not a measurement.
{"formula": "Cs3Ho2ScTe6", "space_group": "C2/m", "property": "effective masses", "method": {"name": "r²SCAN+rVV10 without spin–orbit coupling or phonons, as the bare bands' conductivity masses, averaged over each edge's carriers at 300 K", "program": "Our DFT code and BoltzTraP2 26.3.1", "known_error": "We have no test with 4f electrons in the core, and in our tests against HSE06 with spin–orbit coupling, r²SCAN's mean masses were 8% off for the electrons of 12 semiconductors and 13% off for the holes of nine, which were mostly too light."}, "notes": ["A carrier's mass is the harmonic mean over directions.", "The distance to the next band is the least at one k-point, among the states within 0.1 eV of the edge.", "Spin–orbit coupling on its heavy atoms can change the masses markedly.", "Real 4f levels, which are left out, can lie within the gap, and then take the place of a band edge.", "Coordinates of k are in the reciprocal axes of the conventional cell.", "The remaining notes are on the crystal's structure and ground state.", "Ho is calculated as trivalent, with its 4f electrons held in the core, so their moment and levels are left out. Its PAW file is pslibrary's, regenerated with an added f projector that was set by agreement with VASP.", "The gap in r²SCAN+rVV10 is typically 20 to 30% too narrow, by our tests.", "With spin–orbit coupling a gap in r²SCAN+rVV10 is usually too narrow, so it needn't be nearer the real one than the gap without.", "The ground state's values with spin–orbit coupling are our DFT code's without it, plus the changes that VASP finds in r²SCAN, since our DFT code can't add it with our PAW files that hold 4f electrons in the core."], "caution": "The crystal's structure or ground state is in some doubt; see the notes after the results.", "structure": {"cell": {"a": 7.66, "b": 13.266, "c": 9.192, "beta": 106.13}, "sites": [["Cs", "2a", 0, 0, 0], ["Cs", "4g", 0, 0.3295, 0], ["Ho", "4h", 0, 0.1663, 0.5], ["Sc", "2d", 0, 0.5, 0.5], ["Te", "4i", 0.2393, 0, 0.6888], ["Te", "8j", 0.2241, 0.3381, 0.6869]], "relaxed_in": "r²SCAN+rVV10", "starting_structure": "a calculated one from the Alexandria database"}, "values": {"electron_mass_mₑ": 0.52, "electron_masses_by_direction_mₑ": {"along a": 0.46, "along b": 0.47, "normal to the ab plane": 0.7}, "electron_density_of_states_mass_mₑ": 1.3, "effective_density_of_conduction_states_at_300_K_per_cm3": 3.9e+19, "conduction_bottom_at": "zone-boundary point k = (0.5, 0.5, −0.5)", "distance_to_the_next_conduction_band_eV": 0.2, "hole_mass_mₑ": 0.5, "hole_masses_by_direction_mₑ": {"along a": 0.35, "along b": 0.36, "normal to the ab plane": 2.9}, "hole_density_of_states_mass_mₑ": 1.0, "effective_density_of_valence_states_at_300_K_per_cm3": 2.6e+19, "valence_top_at": "Γ", "distance_to_the_next_valence_band_eV": 0.0}, "ground_state": {"method": "r²SCAN+rVV10", "program": "our DFT code", "energy_above_hull_meV_per_atom": 5, "magnetic_order_without_4f_moments": "none"}, "notes_on_the_results": {"notes": ["Two bands meet at the valence top, to within 5 meV.", "The remaining notes are on the crystal's structure and ground state.", "The ground state's band edges weren't searched for again with spin–orbit coupling, so its gap with that may be too wide."]}, "run_times": {"this_property": ["Our DFT code, r²SCAN+rVV10 single point with band energies, 6 runs (12 atoms, 3×3×3 k-mesh): from 18 s (bands at 42 k-points) to 40 s (bands at 320 k-points) on 16 vCPUs (Intel Xeon), summing to 3.2 min.", "BoltzTraP2, band interpolation and Boltzmann transport (12 atoms, 6 bands, 790 irreducible k-points): 19 s on 4 vCPUs (AMD EPYC).", "Together these used 53 vCPU-minutes."]}}